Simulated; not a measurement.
{"formula": "Ag2SnTeSe2", "space_group": "Cmc2_1", "property": "point defect", "of": {"defect": "Sn vacancy"}, "method": {"name": "HSE06 supercell at one k-point, with the atoms held where r²SCAN+rVV10 left them after a search in PBEsol, and corrected for its size", "program": "VASP 6.6.1, with our DFT code for the band gap and the permittivities, and pydefect 0.10.1 for the correction"}, "notes": ["Only the nearest neighbours are listed, so longer bonds may be left out.", "The remaining notes are on the crystal's structure and ground state.", "The ground state's two gaps alone don't show whether spin–orbit coupling has inverted the bands.", "r²SCAN+rVV10 puts Cu's and Ag's filled d levels too high, so such a compound's gap is typically 0.6 to 1.1 eV too narrow, and can close."], "caution": "Some of these results are doubtful; see the notes after them.", "structure": {"cell": {"a": 12.781, "b": 7.557, "c": 7.246}, "sites": [["Ag", "8b", 0.1724, 0.1549, 0], ["Sn", "4a", 0, 0.3161, 0.4534], ["Te", "4a", 0, 0.3271, 0.8446], ["Se", "8b", 0.1682, 0.1672, 0.3611]], "relaxed_in": "r²SCAN+rVV10", "starting_structure": "a calculated one from the Alexandria database"}, "values": {"host_band_gap_eV": 0.75, "stable_charges": [0], "transition_levels": []}, "ground_state": {"method": "r²SCAN+rVV10", "program": "our DFT code", "energy_above_hull_meV_per_atom": 61, "magnetic_order": "none"}, "notes_on_the_results": {"notes": ["Charges from +2 to −4 were calculated, in a supercell of 48 atoms whose images lie 10.5 Å apart. There, at one mean-value k-point, away from Γ, VASP relaxed 45 defect structures with PBEsol, and then, with r²SCAN+rVV10, the best at each charge that the defect held. A relaxation stops, often at its first step in the second functional, once it is predicted to gain under 4 meV more in the first or 8 meV in the second, and that gain is counted. One that runs out of steps may have up to 50 meV left. The size correction (after Kumagai and Oba) uses a static permittivity of 10.7 to 12.9 by axis, from our DFT code's perturbation theory with r²SCAN. That functional gives this crystal a direct gap of only 0.27 eV, so the permittivity is a rough one, from a coarse k-mesh that avoids the points of high symmetry.", "VASP then ran HSE06 on four of the defect's structures and on the perfect cell, with the atoms held. Those are the states that were stable in r²SCAN or might become so, and the hybrid hasn't tested any other charge. The valence-band top is the perfect cell's highest level, moved by r²SCAN's step from its k-point to the true top, and the gap of 0.7 eV is HSE06's by our DFT code. These values leave out spin–orbit coupling, which narrows the ground state's gap by 0.09 eV.", "The defect is neutral at every Fermi level, with no level found in the gap. No positive state was found to be stable in the gap (though the crossing (+1/0) lies only 0.33 eV inside the valence band). No negative state was found to be stable in the gap (though the crossing (0/−1) lies only 0.22 eV inside the conduction band).", "Counting from the valence-band top, the study from r²SCAN+rVV10's energies, in the same gap, has (0/−1) at 0.68 eV.", "At a charge of 0, one Se atom nearby moves 2.3 Å, into the empty site, and then has 1 Se at 2.38 Å and 1 Te at 2.57 Å.", "At a charge of 0 and −2 at least one starting structure didn't settle, or rearranged the whole cell, and is left out. At a charge of −2 or above, the vacancy's holes can bond the anions around it in many ways. So further starting structures brought those anions together, or moved one towards the empty site. The most promising new structures, if any, were also relaxed in r²SCAN+rVV10, and count where it finds them clearly lower. A still lower one isn't ruled out. Not every starting structure settled in the search for a distortion that traps a hole at a charge of −2, so a lower state at a charge of −1 may have been missed."], "on_the_method": {"known_error": "This sort of defect wasn't checked systematically, but donors' levels deeper than 0.1 eV were 0.3 eV from measured ones on average, and anion vacancies' 0.5 eV."}}, "run_times": {"this_property": ["Our DFT code, r²SCAN single point, 2 runs (12 atoms): 8 s (36 k-points) and 26 s (5×5×5 k-mesh) on 4 vCPUs.", "Our DFT code, r²SCAN single point with band energies, 3 runs (12 atoms, 72 k-points): from 17 s (bands at 4 k-points) to 1.8 min (bands at 76 k-points) on 4 vCPUs (Intel Xeon), summing to 2.4 min.", "Our DFT code, HSE06 single point with band energies, 2 runs (12 atoms, 60 k-points): 3.6 min (bands at 2 k-points) and 4.6 min (bands at 5 k-points) on 16 vCPUs (AMD EPYC).", "Our DFT code, HSE06 single point (12 atoms, 60 k-points): 3.1 min on 16 vCPUs (AMD EPYC).", "Our DFT code, r²SCAN single point with band energies (12 atoms, 64 k-points, bands at 4 k-points): 22 s on 4 vCPUs (AMD EPYC).", "Our DFT code, r²SCAN DFPT permittivity and Born charges with their ground state (12 atoms, 3×3×3 k-mesh): 4.0 min on 16 vCPUs (AMD EPYC).", "Our DFT code, r²SCAN DFPT Γ-point phonons with their ground state (12 atoms, 3×3×3 k-mesh): 17 min on 16 vCPUs (AMD EPYC).", "pydefect, finite-size charge corrections, 45 runs: 2 to 3 s each on 4 vCPUs (AMD EPYC), summing to 2.0 min.", "Its runs, timed or not, include those on the perfect crystal, and the semilocal search for the defect's structures."]}}